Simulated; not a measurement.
{"formula": "Sc2MnCo5B2", "space_group": "P4/mbm", "property": "a calculation that gave no result", "of": {"calculation": "magnetocrystalline anisotropy", "settings": {"functional": "r2SCAN", "self-consistent": false}}, "method": {"name": "magnetocrystalline anisotropy, for the crystal as relaxed in r²SCAN", "program": "dft"}, "notes": ["The remaining notes are on the crystal's structure and ground state.", "r²SCAN puts the magnetic metals Cr, Fe and Co too low in energy beside many of their compounds, so one that has been made can seem unstable, most of all where that element is among its competing phases.", "r²SCAN can give a metal moments that are too large, or that the real one lacks, and can choose the wrong order."], "caution": "The crystal's structure or ground state is in some doubt; see the notes after the results.", "structure": {"cell": {"a": 8.73, "c": 2.945}, "sites": [["Sc", "4g", 0.1761, 0.6761, 0], ["Mn", "2a", 0, 0, 0], ["Co", "2c", 0, 0.5, 0.5], ["Co", "8j", 0.0684, 0.2227, 0.5], ["B", "4g", 0.3796, 0.8796, 0]], "relaxed_in": "r²SCAN", "starting_structure": "a guess, made by putting other elements into another crystal's structure, and relaxing or resizing it with learned potentials"}, "ground_state": {"method": "r²SCAN", "program": "dft", "energy_above_hull_meV_per_atom": 11, "magnetic_order": "antiferromagnetic", "kind_of_order_is_decided_in_this_method": false}, "notes_on_the_results": {"notes": ["The anisotropy is not settled, since the spins' response to spin–orbit coupling comes out unstable. An unstable response may be the method's fault, or the calculated collinear order may be no minimum.", "The remaining notes are on the crystal's structure and ground state.", "The magnetic order is undecided, since the lowest states are too close to rank with confidence.", "In its magnetic order, a distortion strains the crystal by up to 0.2%, which is averaged out in the structure that is given."]}, "run_times": {"this_calculation": ["r²SCAN single point with force-theorem magnetic anisotropy, stopped by an error, 3 runs (20 atoms, 162 k-points, spin-polarised): 1.9 to 3.1 min each on 16 vCPUs, summing to 8.0 min."]}}